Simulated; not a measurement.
{"formula": "RbNa3(O2)4", "space_group": "I4/mmm", "property": "a calculation that gave no result", "of": {"calculation": "magnetocrystalline anisotropy", "settings": {"functional": "r2SCAN", "self-consistent": false}}, "method": {"name": "magnetocrystalline anisotropy, for the crystal as relaxed in r²SCAN", "program": "dft"}, "notes": ["The remaining notes are on the crystal's structure and ground state.", "r²SCAN can give a metal moments that are too large, or that the real one lacks, and can choose the wrong order."], "caution": "The crystal's structure or ground state is in some doubt; see the notes after the results.", "structure": {"cell": {"a": 6.471, "c": 8.469}, "sites": [["Rb", "2a", 0, 0, 0], ["Na", "2b", 0, 0, 0.5], ["Na", "4d", 0, 0.5, 0.25], ["O", "16m", 0.2344, 0.2344, 0.3272]], "relaxed_in": "r²SCAN", "starting_structure": "a calculated one from the Alexandria database"}, "ground_state": {"method": "r²SCAN", "program": "dft", "energy_above_hull_meV_per_atom": 27, "magnetic_order": "ferromagnetic", "kind_of_order_is_decided_in_this_method": false}, "notes_on_the_results": {"notes": ["The anisotropy is not settled, since the spins' response to spin–orbit coupling could not be solved.", "The remaining notes are on the crystal's structure and ground state.", "The magnetic order is undecided, since the lowest states are too close to rank with confidence.", "The crystal's O₂ or O₃ groups have unpaired electrons, which r²SCAN spreads into a band. The superoxides of K, Rb and Cs are really insulators (Kováčik et al., 2012, arXiv:1206.1423), and this crystal may well be one too."]}, "run_times": {"this_calculation": ["r²SCAN single point with force-theorem magnetic anisotropy, stopped by an error (12 atoms, 6×6×6 k-mesh, spin-polarised): 22 s on 16 vCPUs (Intel Xeon)."]}}